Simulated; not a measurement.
{"formula": "Hg2Sb2O7", "space_group": "Fd-3m", "property": "lattice thermal conductivity", "of": {"temperature_K": 600}, "method": {"name": "the phonons' Boltzmann equation with three-phonon, four-phonon and isotope scattering, and wave-like tunnelling between branches, on forces from r²SCAN", "program": "The DFT code, phono3py 4.13 and FourPhonon 1.3, with our own scripts for the force constants", "known_error": "In our test of r²SCAN near 300 K on 44 crystals that are bonded in three dimensions, it lay typically 13% above single crystals' measured values and 50% above polycrystals', and one in ten was off by a factor of 2."}, "notes": ["The crystal is taken as perfectly ordered, and any mixing of its elements on one kind of site, as in a solid solution, would usually lower the conductivity, and greatly if their masses differ widely.", "The conductivity is a mean over directions, for the perfect lattice as it is at 0 K, whether or not that survives to this temperature.", "The force constants were fitted to the forces in 32 randomly displaced supercells, with Born charges found by perturbation theory with r²SCAN.", "The strongest bonds set the cubic forces' share, which says little of a loosely held atom.", "The carriers' medians are weighted by the heat that each mode carries, and that of the free path needn't be the product of the other two. These medians follow whichever modes still carry the heat, so more scattering can raise them.", "Branches are counted from the lowest at each wavevector.", "The phonons' mesh has 343 wavevectors, and a listed mode's share of the heat is that of all its equivalent wavevectors together. The modes nearest Γ also stand for the longer waves that the mesh misses, so their shares, and those of the lowest frequencies, depend on the mesh.", "Tunnelling between branches is in the conductivity, and is left out of the shares of the heat and of the medians.", "Wavevectors q are in the reciprocal axes of the conventional cell.", "The values leave out spin–orbit coupling.", "The remaining notes are on the crystal's structure and ground state.", "With spin–orbit coupling a gap in r²SCAN is usually too narrow, so it needn't be nearer the real one than the gap without."], "structure": {"origin_choice": 2, "cell": {"a": 10.397}, "sites": [["Hg", "16c", 0, 0, 0], ["Sb", "16d", 0.5, 0.5, 0.5], ["O", "8a", 0.125, 0.125, 0.125], ["O", "48f", 0.4301, 0.125, 0.125]], "relaxed_in": "r²SCAN", "starting_structure": "a calculated one from the Materials Project"}, "values": {"conductivity_W_per_m_K": 3.2, "isotopically_pure_conductivity_W_per_m_K": 3.2, "conductivity_in_100_nm_grains_W_per_m_K": 2.5, "frequency_below_which_heat_is_carried_in_100_nm_grains_cm-1": {"50%": 77, "90%": 355}, "percent_of_heat_by_the_lowest_three_branches_in_100_nm_grains": 46, "lattice_thermal_diffusivity_mm2_per_s": 1.1, "isochoric_heat_capacity_MJ_per_m3_K": 3.02, "heat_carriers": {"median_free_path_nm": 22, "median_speed_km_per_s": 2.5, "median_lifetime_ps": 11, "percent_of_heat_capacity_that_carries_half_the_heat": 0.67}, "frequency_below_which_heat_is_carried_cm-1": {"50%": 46, "90%": 296}, "percent_of_heat_by_frequency_cm-1": {"0 to 50": 54, "50 to 100": 12, "100 to 150": 14, "150 to 200": 7, "200 to 250": 1, "250 to 300": 3, "300 to 350": 2, "350 to 400": 1, "400 to 450": 1, "450 to 500": 0, "over 500": 5}, "percent_of_heat_by_branch": {"1": 22, "2": 22, "3": 16, "4": 1, "5": 0, "6": 2, "7 to 66": 37}, "modes_that_carry_the_most_heat": [{"branch": 2, "at": "q = (1/7, 1/7, 1/7)", "equivalent_wavevectors": 8, "frequency_cm-1": 22, "speed_km_per_s": 2.5, "lifetime_ps": 55, "percent_of_heat": 8.7}, {"branch": 1, "at": "q = (1/7, 1/7, 1/7)", "equivalent_wavevectors": 8, "frequency_cm-1": 22, "speed_km_per_s": 2.5, "lifetime_ps": 55, "percent_of_heat": 8.7}, {"branch": 3, "at": "q = (1/7, 1/7, 1/7)", "equivalent_wavevectors": 8, "frequency_cm-1": 42, "speed_km_per_s": 4.5, "lifetime_ps": 18, "percent_of_heat": 8.6}, {"branch": 3, "at": "q = (2/7, 0, 0)", "equivalent_wavevectors": 6, "frequency_cm-1": 47, "speed_km_per_s": 4.0, "lifetime_ps": 18, "percent_of_heat": 5.2}, {"branch": 1, "at": "q = (2/7, 2/7, 0)", "equivalent_wavevectors": 12, "frequency_cm-1": 33, "speed_km_per_s": 2.0, "lifetime_ps": 27, "percent_of_heat": 3.2}, {"branch": 2, "at": "q = (3/7, 1/7, 1/7)", "equivalent_wavevectors": 24, "frequency_cm-1": 40, "speed_km_per_s": 1.9, "lifetime_ps": 16, "percent_of_heat": 3.0}, {"branch": 1, "at": "q = (3/7, 1/7, 1/7)", "equivalent_wavevectors": 24, "frequency_cm-1": 39, "speed_km_per_s": 1.9, "lifetime_ps": 16, "percent_of_heat": 2.9}, {"branch": 2, "at": "q = (2/7, 0, 0)", "equivalent_wavevectors": 6, "frequency_cm-1": 27, "speed_km_per_s": 2.5, "lifetime_ps": 25, "percent_of_heat": 2.8}], "heat_capacity_weighted_anharmonic_linewidth_percent_of_frequency": 3.5, "cubic_forces_at_classical_thermal_displacements_percent_of_harmonic": 20, "four_phonon_percent_of_heat_carrying_phonons_scattering": 14, "tunnelling_percent_of_conductivity": 22}, "ground_state": {"method": "r²SCAN", "program": "dft", "energy_above_hull_meV_per_atom": 0, "magnetic_order": "none"}, "notes_on_the_results": {"notes": ["The conductivity would be 13% higher without four-phonon scattering, and unchanged in the relaxation-time approximation.", "Our own correction for the longest sound waves, which phono3py's mesh samples poorly, gives 13% of the conductivity.", "The grains' walls are taken to scatter every phonon. The conductivity in grains includes 0.70 W/(m K) of tunnelling, which was calculated again with the walls' scattering added to the modes' widths.", "Tunnelling isn't calculated again for the mean values without four-phonon scattering and with one isotope of each element, but is held at 0.70 W/(m K).", "By the fitted force constants, the lowest optical mode at Γ is 65 cm⁻¹, with 99% of its kinetic energy on Hg; and the lowest mode of the waves that double the cell, at L, is 52 cm⁻¹, moving the atoms mostly across the wavevector, with 94% of its kinetic energy on Hg. A mode can be low because its atoms are heavy, so these shares needn't show which atom is held most loosely.", "A separate calculation of its harmonic spectrum, by frozen waves, found no imaginary mode at its own wavevectors.", "The remaining notes are on the crystal's structure and ground state.", "At its size, the gap in r²SCAN is typically 20 to 40% too narrow, by our tests, and can be under half the real one."]}, "run_times": {"this_property": ["Drawing of randomly displaced supercells: 2 s on 4 vCPUs (AMD EPYC).", "r²SCAN single point, 36 runs: from 15 s (66 atoms, 12 k-points) to 54 s (110 atoms, 9 k-points) on 16 vCPUs (AMD EPYC), summing to 20 min.", "r²SCAN DFPT permittivity and Born charges with their ground state (22 atoms, 5×5×5 k-mesh, further k-points of its own for the field's response): 81 s on 16 vCPUs (AMD EPYC).", "phono3py and FourPhonon, phonon Boltzmann transport with three-phonon scattering and randomly sampled four-phonon processes, after a fit of force constants to given forces (22 atoms, 343 three-phonon q-points): 64 s on 16 vCPUs (AMD EPYC).", "Together these used 5.9 vCPU-hours."]}}